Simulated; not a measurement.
{"formula": "C8H14N4O6P2", "space_group": "P-1", "property": "refractive index and optical absorption", "method": {"name": "r²SCAN+rVV10 by independent particles, moved to HSE06's gap, without excitons, local fields, phonons or spin–orbit coupling", "program": "dft", "known_error": "In our tests on three crystals of molecules or rare-gas atoms the refractive index was 6 to 9% too high, partly because their relaxed cells are denser than the measured ones."}, "notes": ["Local fields, which are strong in a molecule or a molecular ion, would lower the index most along its bonds, and can halve the birefringence, though they hardly changed a carbonate's.", "The onsets rest on HSE06's gap, which is too narrow in such crystals, and leave out excitons, which lower a real edge and so take back much of that error, or reverse it. In our two tests, that gap lay 0.3 and 0.4 eV above the measured edge of absorption.", "Coordinates of k are in the reciprocal axes of the conventional cell.", "The remaining notes are on the crystal's structure and ground state.", "In a crystal of molecules, the gap in r²SCAN+rVV10 was typically 35 to 45% narrower than by G₀W₀ in our tests."], "values": {"refractive_index_at_long_wavelengths": 1.72, "electronic_permittivity": 2.95, "refractive_index_at_589_nm": 1.75, "refractive_index_at_589_nm_by_polarisation": {"at 52° from b": 1.57, "at 28° from c": 1.79, "at 39° from a": 1.89}, "birefringence_at_long_wavelengths": 0.276, "birefringence_at_589_nm": 0.315, "abbe_number": 26, "onset_of_direct_absorption_at_1_per_μm_eV": 4.06, "onset_above_band_gap_eV": 0.01, "onset_of_direct_absorption_at_10_per_μm_eV": 4.41, "direct_absorption_at_589_nm_per_μm": 0, "efficiency_of_an_ideal_solar_cell_0.5_μm_thick_by_direct_absorption_percent": 0.0}, "structure": {"cell": {"a": 5.362, "b": 9.196, "c": 12.775, "alpha": 94.97, "beta": 97.03, "gamma": 98.75}, "sites": [["C", "2i", 0.0273, 0.2872, 0.2966], ["C", "2i", 0.0232, 0.7512, 0.5189], ["C", "2i", 0.0829, 0.6848, 0.6117], ["C", "2i", 0.1573, 0.1542, 0.4881], ["C", "2i", 0.2017, 0.1912, 0.3035], ["C", "2i", 0.2437, 0.0892, 0.8177], ["C", "2i", 0.2652, 0.1262, 0.3973], ["C", "2i", 0.3602, 0.2423, 0.8742], ["H", "2i", 0.0197, 0.6615, 0.7748], ["H", "2i", 0.0184, 0.3185, 0.8299], ["H", "2i", 0.0375, 0.2643, 0.9491], ["H", "2i", 0.1265, 0.0252, 0.8673], ["H", "2i", 0.1225, 0.1002, 0.7446], ["H", "2i", 0.1914, 0.7171, 0.3691], ["H", "2i", 0.2103, 0.1081, 0.5611], ["H", "2i", 0.207, 0.4308, 0.9291], ["H", "2i", 0.2927, 0.1657, 0.2345], ["H", "2i", 0.3016, 0.0255, 0.0432], ["H", "2i", 0.3174, 0.5119, 0.6336], ["H", "2i", 0.4048, 0.0522, 0.3974], ["H", "2i", 0.3941, 0.0283, 0.7983], ["H", "2i", 0.4204, 0.4459, 0.1166], ["P", "2i", 0.4519, 0.7737, -0.0026], ["P", "2i", 0.4654, 0.6511, 0.2185], ["O", "2i", 0.239, 0.8568, 0.0192], ["O", "2i", 0.2763, 0.7402, 0.2595], ["O", "2i", 0.3049, 0.509, 0.1499], ["O", "2i", 0.3471, 0.1369, 0.0631], ["O", "2i", 0.3287, 0.3861, 0.7023], ["O", "2i", 0.3758, 0.6225, 0.9367], ["N", "2i", 0.145, 0.3215, 0.8987], ["N", "2i", 0.1664, 0.696, 0.4485], ["N", "2i", 0.2512, 0.5941, 0.5868], ["N", "2i", 0.2999, 0.6014, 0.4894]], "relaxed_in": "r²SCAN+rVV10", "starting_structure": "a measured one from the Crystallography Open Database"}, "ground_state": {"method": "r²SCAN+rVV10", "program": "dft", "energy_above_hull_meV_per_atom": 205, "magnetic_order": "none"}, "notes_on_the_results": {"notes": ["Every transition is moved up by 0.79 eV, which makes the least direct gap 4.06 eV, as in HSE06. That is also its band gap, to within 0.02 eV.", "The transition across r²SCAN+rVV10's least direct gap, at the zone-boundary point k = (0.5, 0, −0.5), is weak: its Kane energy 2|p|²/m is 0.71 eV, as a mean over polarisations. The first transition at that point whose mean Kane energy is 1 eV or more lies 0.91 eV higher.", "Some polarisation reaches 1 per μm at 4.06 eV, and at 4.56 eV all of them do, a spread of 0.50 eV. The first polarisation lies at 49° from b and the last at 42° from b, 88° apart.", "Up to 11 eV, the mean ε₂, smoothed by 0.1 eV, has peaks of 3.7 at 5.0 eV, 2.1 at 6.2 eV and 2.0 at 9.1 eV."]}, "run_times": {"this_property": ["HSE06 single point with band energies (68 atoms, 12 k-points, bands at 4 k-points): 63 s on 32 vCPUs (Intel Xeon).", "r²SCAN+rVV10 single point with independent-particle optics (68 atoms, 30 k-points, 267 bands, k·p interpolation between the k-points): 66 s on 16 vCPUs (Intel Xeon).", "r²SCAN+rVV10 single point with independent-particle optics (68 atoms, 30 k-points, 1 k-point for the optics, 93 empty bands): 36 s on 16 vCPUs (AMD EPYC).", "Together these used 61 vCPU-minutes."]}}